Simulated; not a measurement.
{"material": "amorphous Al₃O₃N", "defect": "Al vacancy", "method": "These results are calculated by density functional theory, in the hybrid HSE06 unless a key names another functional. The film is modelled by 6 periodic cells, with no surface, which were chosen from 12 for a low energy and a wide gap. First the learned potential PET-MAD-S 1.6 quenched them from the melt at about 60 K/ps, with springs to keep hot anions from pairing. r²SCAN then aged each by keeping whichever of over 100 local disturbances lowered it, and r²SCAN+rVV10 relaxed it to zero stress. Plain r²SCAN then relaxed its atoms once more. Each site is a random Al atom of a cell. The film only relaxes about the defect, and isn't melted or annealed with it. The search can move the defect by a bond or more, and to another place at each charge. Our plane-wave PAW DFT code relaxed each charge at fixed volume and spin, first in r²SCAN (500 eV) from distorted starts and from the neighbouring charges' structures, and then in HSE06 (450 eV) from the best of those, at the k-point (¼, ¼, ¼), with Γ too for the band edges. Spin–orbit coupling and zero-point motion are left out. Charged cells have Kumagai and Oba's correction, and vertical levels that of Gake et al., both in our own code, with the film's dielectric constants from perturbation theory in r²SCAN, at Γ in one to three of its cells.", "known_error": "In our tests, mostly on vacancies, H and main-group guests in oxides and nitrides, a site's thermodynamic level in HSE06 moved by 0.05 eV in VASP at the same structures (root mean square), by 0.2 in a cell four times as large, and by 0.2 with 60% more starts, which moved a mean of six sites by 0.1. Most hardly moved, and a few by 1 eV or more. Those starts moved HSE06's vertical levels by 0.4 eV, and formation energies in both HSE06 and r²SCAN by 0.2, apart from two sites in Si₃N₄. Where we compared them, HSE06's gaps of such cells lay from about 1.5 eV under measured ones (SiO₂ and AlN) to about 1 over (Nb₂O₅), so whether a level near an edge is in a real film's gap isn't settled.", "check_against_measurements": "We found no measured level of an identified defect in an amorphous nitride. In HSE06, eleven vertical levels in amorphous oxides were 0.9 eV from measured absorption, photoemission and detrapping energies (root mean square), which misses our bar of 0.6, though an absorption also has the attraction that these leave out. The error in a change was 1.2 eV, against 2.1 for predicting none. HSE06's thermodynamic levels in two silicate glasses failed against redox potentials in melts: under 80% of pairs were in order, and changes were worse than predicting none. A melt compensates each charge and these cells don't, and the errors follow the defect's charge, by about 1 eV for each unit.", "warnings": [], "definitions": "A level is the Fermi level at which two relaxed charges are equal in energy, whatever barrier lies between them. A vertical level keeps the atoms of its first charge, and has no attraction between electron and hole. Each method's edges are its own highest filled and lowest empty levels of the same cell with nothing added. They can be tail states, and they and the film's own traps can lie on the miscoordinated atoms that a fast quench leaves. U is the level at which a charge gains an electron less that at which it loses one. It is given only at sites where every carrier is on or beside the defect, so its mean needn't be the difference of the mean levels. A carrier counts as spread if under about half of it lies in a sphere of 15 atoms' volume. So small a cell can't hold a shallow, hydrogen-like state. A state with no unpaired electron is spin-restricted. Each method has its own state of each charge, which is the lowest that it found, except that one with a spread carrier has to be 0.7 eV lower to count, and one with a carrier trapped elsewhere 0.5 eV. Charges that weren't tried can be lower, as the film itself can trap further carriers. A bond is any contact within 0.45 Å of the covalent radii's sum that no third atom bridges at over 80°. Formation energies have the Fermi level at the method's own valence edge, and exchange atoms with fcc Al. They leave out what the glass itself gained, where undoing the defect shows a gain.", "charges_tried": ["−1", "−2", "−3"], "sites": 6, "levels": [{"charges": "−1/−2", "above_valence_edge_in_hse06_ev": {"mean": 1.97, "standard_deviation": 0.82, "sites": 6}, "below_conduction_edge_in_hse06_ev": {"mean": 2.6, "standard_deviation": 0.53, "sites": 6}, "above_valence_edge_by_site_in_hse06_ev": [2.17, 2.58, 3.09, 1.72, 1.51, 0.76], "above_valence_edge_where_all_carriers_are_on_or_beside_the_defect_in_hse06_ev": {"mean": 1.75, "standard_deviation": 0.69, "sites": 5}, "above_valence_edge_in_r2scan_ev": {"mean": 1.27, "standard_deviation": 0.81, "sites": 6}, "notes_on_hse06": ["At 1 of the 6 sites a carrier lies mainly on the film's atoms beyond the defect's first neighbours at charge −1 and −2, in a trap that the film has anyway or that the defect made, or the defect has moved."]}, {"charges": "−2/−3", "above_valence_edge_in_hse06_ev": {"mean": 2.41, "standard_deviation": 0.3, "sites": 6}, "below_conduction_edge_in_hse06_ev": {"mean": 2.16, "standard_deviation": 0.15, "sites": 6}, "above_valence_edge_by_site_in_hse06_ev": [2.68, 2.67, 2.49, 2.45, 2.27, 1.89], "above_valence_edge_where_all_carriers_are_on_or_beside_the_defect_in_hse06_ev": {"mean": 2.39, "standard_deviation": 0.33, "sites": 5}, "above_valence_edge_in_r2scan_ev": {"mean": 1.81, "standard_deviation": 0.27, "sites": 6}, "notes_on_hse06": ["At 1 of the 6 sites a carrier lies mainly on the film's atoms beyond the defect's first neighbours at charge −2, in a trap that the film has anyway or that the defect made, or the defect has moved."]}, {"charges": "−1/−3", "above_valence_edge_in_hse06_ev": {"mean": 2.19, "standard_deviation": 0.54, "sites": 6}, "below_conduction_edge_in_hse06_ev": {"mean": 2.38, "standard_deviation": 0.24, "sites": 6}, "above_valence_edge_by_site_in_hse06_ev": [2.42, 2.62, 2.79, 2.09, 1.89, 1.32], "above_valence_edge_where_all_carriers_are_on_or_beside_the_defect_in_hse06_ev": {"mean": 2.07, "standard_deviation": 0.51, "sites": 5}, "above_valence_edge_in_r2scan_ev": {"mean": 1.54, "standard_deviation": 0.52, "sites": 6}, "notes_on_hse06": ["At 1 of the 6 sites a carrier lies mainly on the film's atoms beyond the defect's first neighbours at charge −1, in a trap that the film has anyway or that the defect made, or the defect has moved."]}], "vertical_levels": [{"from_charge": "−1", "to_charge": "−2", "above_valence_edge_in_hse06_ev": {"mean": 3.33, "standard_deviation": 0.44, "sites": 4}, "below_conduction_edge_in_hse06_ev": {"mean": 1.31, "standard_deviation": 0.34, "sites": 4}, "above_valence_edge_by_site_in_hse06_ev": [3.28, 3.95, null, 3.18, 2.92, null], "notes_on_hse06": ["At 2 of the 6 sites there is no value, as a carrier lay away from the defect, the orbital nearest the gap wasn't the defect's, the changed state wasn't found on it, or a calculation failed. The mean leaves such sites out."]}, {"from_charge": "−2", "to_charge": "−1", "above_valence_edge_in_hse06_ev": {"mean": 0.55, "standard_deviation": 0.3, "sites": 4}, "below_conduction_edge_in_hse06_ev": {"mean": 3.95, "standard_deviation": 0.36, "sites": 4}, "above_valence_edge_by_site_in_hse06_ev": [0.98, 0.38, null, 0.5, null, 0.32], "notes_on_hse06": ["At 2 of the 6 sites there is no value, as a carrier lay away from the defect, the orbital nearest the gap wasn't the defect's, the changed state wasn't found on it, or a calculation failed. The mean leaves such sites out."]}, {"from_charge": "−2", "to_charge": "−3", "above_valence_edge_in_hse06_ev": {"mean": 3.78, "standard_deviation": 0.45, "sites": 5}, "below_conduction_edge_in_hse06_ev": {"mean": 0.72, "standard_deviation": 0.2, "sites": 5}, "above_valence_edge_by_site_in_hse06_ev": [4.2, 3.98, null, 4.05, 3.6, 3.08], "notes_on_hse06": ["At 1 of the 6 sites there is no value, as a carrier lay away from the defect, the orbital nearest the gap wasn't the defect's, the changed state wasn't found on it, or a calculation failed. The mean leaves such sites out."]}, {"from_charge": "−3", "to_charge": "−2", "above_valence_edge_in_hse06_ev": {"mean": 1.23, "standard_deviation": 0.28, "sites": 5}, "below_conduction_edge_in_hse06_ev": {"mean": 3.27, "standard_deviation": 0.1, "sites": 5}, "above_valence_edge_by_site_in_hse06_ev": [1.5, 1.45, null, 1.31, 1.12, 0.8], "notes_on_hse06": ["At 1 of the 6 sites there is no value, as a carrier lay away from the defect, the orbital nearest the gap wasn't the defect's, the changed state wasn't found on it, or a calculation failed. The mean leaves such sites out."]}], "u_by_charge_in_hse06_ev": {"−2": {"mean": 0.64, "standard_deviation": 0.38, "sites": 5}}, "states_in_hse06": [{"charge": "−1", "sites_by_where_its_carriers_lie": {"on or beside the defect": 5, "some trapped elsewhere in the film": 1}, "sites_where_it_is_the_lowest_of_the_charges_tried_somewhere_in_the_gap": 6, "sites_by_unpaired_electrons": {"2": 4, "0": 2}, "sites_by_element_with_most_spin": {"N": 4}, "sites_with_a_new_bond_between_anions": {"N–N": 1, "N–O": 1}, "formation_energy_in_r2scan_ev": {"mean": 8.62, "standard_deviation": 0.42, "sites": 6}}, {"charge": "−2", "sites_by_where_its_carriers_lie": {"on or beside the defect": 5, "some trapped elsewhere in the film": 1}, "sites_where_it_is_the_lowest_of_the_charges_tried_somewhere_in_the_gap": 5, "sites_by_unpaired_electrons": {"1": 6}, "sites_by_element_with_most_spin": {"N": 6}, "formation_energy_in_r2scan_ev": {"mean": 9.9, "standard_deviation": 0.97, "sites": 6}}, {"charge": "−3", "sites_where_it_is_the_lowest_of_the_charges_tried_somewhere_in_the_gap": 6, "sites_by_unpaired_electrons": {"0": 6}, "formation_energy_in_r2scan_ev": {"mean": 11.71, "standard_deviation": 1.19, "sites": 6}}], "film": {"cells": 6, "atoms_in_a_cell": {"Al": 48, "N": 16, "O": 48}, "atoms_of_all_its_cells_by_number_of_bonds_in_r2scan": {"Al": {"4": 186, "5": 93, "6": 9}, "N": {"3": 4, "4": 92}, "O": {"2": 8, "3": 255, "4": 25}}, "density_in_r2scan_rvv10_g_per_cm3": 3.16, "static_dielectric_constant_in_r2scan": 9.03, "electronic_dielectric_constant_in_r2scan": 3.19, "gap_in_hse06_ev": 4.57, "gap_in_r2scan_ev": 3.68, "cells_found_to_trap_one_hole_stably_with_nothing_added_in_hse06": "6 of 6", "level_of_that_hole_above_valence_edge_in_hse06_ev": {"mean": 0.97, "standard_deviation": 0.38, "sites": 6}, "cells_found_to_trap_one_electron_stably_with_nothing_added_in_hse06": "0 of 6"}, "run_times": ["a batch of r²SCAN relaxations in our DFT code, 94 runs (111 to 112 atoms): 11 to 533 s each on 16 vCPUs (AMD EPYC).", "a batch of r²SCAN single points in our DFT code, 6 runs (112 atoms): 9 to 14 s each on 16 vCPUs (AMD EPYC).", "a batch of HSE06 relaxations in our DFT code, 42 runs (111 to 112 atoms): 46 to 1,007 s each on 16 vCPUs (AMD EPYC).", "a batch of HSE06 single points in our DFT code, 11 runs (111 to 112 atoms): 21 to 475 s each on 16 vCPUs (AMD EPYC)."]}